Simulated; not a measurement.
{"formula": "Cu3Ta7O19", "space_group": "P6_3/m", "property": "pair of antisites", "of": {"defect": "Cu and Ta on each other's sites", "ends_as": "another defect, in which an exchanged atom lies far from the site that it was given", "charge": 0}, "method": {"name": "r²SCAN supercell, relaxed in a fixed cell", "program": "dft", "known_error": "It wasn't checked against measurement; in our tests larger cells changed it by up to 0.52 eV, and may change it by more where the two atoms aren't neighbours or leave their sites."}, "notes": ["Two nearby atoms of unlike elements, from among Cu and Ta, were exchanged in a supercell of 174 atoms that repeats every 10.8 Å, and all atoms were relaxed in the fixed cell.", "Only the neutral defect was calculated, though in a crystal with a gap a charged one may cost less.", "An element's sites are numbered in the order in which the structure lists them.", "The values leave out spin–orbit coupling.", "The remaining notes are on the crystal's structure and ground state.", "r²SCAN binds monovalent Cu in oxides too weakly against divalent Cu and the metal, by about 0.1 eV for each Cu atom in our test against measurement. So it makes Cu₂O unstable against CuO and Cu, though the real one is stable.", "r²SCAN puts Cu's and Ag's filled d levels too high, so such a compound's gap is typically 0.8 to 1.5 eV too narrow, and can close."], "caution": "Some of these results are doubtful; see the notes after them.", "structure": {"cell": {"a": 6.229, "c": 20.213}, "sites": [["Cu", "6g", 0.5, 0, 0], ["Ta", "2b", 0, 0, 0], ["Ta", "12i", 0.0295, 0.3354, 0.1566], ["O", "4e", 0, 0, 0.1623], ["O", "4f", "1/3", "2/3", 0.1376], ["O", "6h", 0.0749, 0.362, 0.25], ["O", "12i", 0.029, 0.2773, 0.0563], ["O", "12i", 0.0855, 0.4196, 0.6543]], "relaxed_in": "r²SCAN", "starting_structure": "a calculated one from the Materials Project"}, "values": {"energy_to_exchange_two_nearby_atoms_eV": 1.88}, "ground_state": {"method": "r²SCAN", "program": "dft", "energy_above_hull_meV_per_atom": 20, "magnetic_order": "none"}, "notes_on_the_results": {"notes": ["The cheapest pair is Cu–Ta1 (3.11 Å), whose exchange takes 1.88 eV.", "The exchanged Ta ends 1.1 Å and the exchanged Cu ends 1.2 Å from the site that it was given, so the energy is that of what the swap turns into, and not of a plain pair of antisites. The distances that shorten by 0.4 Å or more, to under 3.6 Å, are 1 O–Ta from 2.79 to 1.87 Å, 1 O–Ta from 3.07 to 1.90 Å, 2 Cu–Cu from 3.11 to 2.46 Å, 1 O–Ta from 3.24 to 2.26 Å, 1 Cu–Cu from 3.11 to 2.55 Å, 1 Ta–Ta from 4.08 to 3.30 Å and 22 more, which may include new bonds. In all, 1 Ta, 3 Cu and 1 O move by 0.6 to 1.2 Å.", "The crystal's gap in r²SCAN is 1.40 eV, and the swap leaves no level deep in it, and no free electrons or holes. Its filled levels lie up to about 0.1 eV above the valence band.", "The swap is set against the supercell relaxed without it, which lies 0.15 eV under the undistorted crystal. A learned potential (PET-OMat) gave DFT its first guess. It finds the crystal itself ready to distort, as DFT does, so it didn't look for other minima, and one may be lower. A further pair was relaxed only with that potential, which puts Cu–Ta2 (3.36 Å) higher, though it can misrank them."]}, "run_times": {"this_property": ["Choice of a supercell: 2 s on 16 vCPUs (AMD EPYC).", "The learned potential PET-OMat, relaxations of a supercell with an antisite pair (174 atoms, 2 defect positions): 4.5 min on 16 vCPUs (AMD EPYC).", "r²SCAN relaxation in a fixed cell, 2 runs (174 atoms, 4 k-points): 1.8 min (9 steps) and 2.2 min (7 steps) on 16 vCPUs.", "r²SCAN single point, 4 runs: from 21 s (58 atoms, 54 k-points) to 3.8 min (174 atoms, 18 k-points) on 16 vCPUs (AMD EPYC), summing to 8.7 min.", "r²SCAN single point (58 atoms, 12 k-points): 21 s on 4 vCPUs (Intel Xeon 6975P-C).", "r²SCAN single point (174 atoms, 18 k-points): 8 s on one H100 GPU.", "Together these used 4.7 vCPU-hours and 8 s of an H100.", "Its runs, timed or not, include those on the perfect crystal."]}}